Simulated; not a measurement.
{"formula": "AuNbS2", "space_group": "P-6m2", "property": "optical response and colour of a metal", "method": {"name": "r²SCAN", "program": "dft", "known_error": "In our tests on 21 metals, its reflectance near 633 nm missed the measured one by 4 percentage points in the median, but by 19 to 28 in copper, TiN and AuAl₂, and in an earlier test by 38 in VN."}, "notes": ["The spectrum is that of independent particles, without local fields or spin–orbit coupling. The free electrons' damping isn't calculated, but taken as 0.1 eV. The transitions between bands are smeared by 0.1 eV, and their lifetimes, which would smooth peaks and dips, are left out.", "A reflectance is a flat surface's at normal incidence, and the colour is that of its mirror reflection in daylight. They and ε are means over polarisations. The film is free-standing and has that mean ε, and the sunlight is AM1.5G. The sphere is far smaller than the wavelength, and a value for a range is a mean over photon energy. The dip is the lowest clear local minimum from 390 to 750 nm, and its place is only rough.", "r²SCAN puts the filled d bands of Au too high, so any transitions from them begin too low, in a true metal by some tenths of an eV."], "caution": "Some of these results are doubtful; see the notes after them.", "values": {"unscreened_plasma_energy_of_free_electrons_eV": null, "polarisation_of_plasmon_and_onset": "none, as they are those of the mean ε", "lowest_plasmon_eV": null, "interband_onset_eV": 0.88, "reflectance_percent": {"450 nm": 32, "550 nm": 38, "633 nm": 45, "650 nm": 46}, "permittivity_at_633_nm": {"ε1": 9.3, "ε2": 15}, "dip_in_reflectance": {"wavelength_nm": 480, "reflectance_percent": 27}, "interband_ε2": {"0.5 eV": 0.0, "0.75 eV": 0.05, "1 eV": 3.4, "1.25 eV": 6.3, "1.5 eV": 8.3, "2 eV": 14, "3 eV": 10, "5 eV": 13}, "colour_CIELAB": {"L*": 69, "a*": 1, "b*": 9, "C*": 9}, "sunlight_absorbed_by_an_opaque_piece_percent": 59, "daylight_through_a_10_nm_film_percent": 35, "width_of_hyperbolic_range_eV": 0.0, "absorption_of_a_small_sphere_in_water_um2_per_um3": {"400 to 700 nm": 8.8, "700 to 1350 nm": 1.7}, "mean_interband_ε2_from_800_to_2500_nm": 3.6}, "structure": {"cell": {"a": 3.351, "c": 7.725}, "sites": [["Au", "1a", 0, 0, 0], ["Nb", "1d", "1/3", "2/3", 0.5], ["S", "2g", 0, 0, 0.3006]], "relaxed_in": "r²SCAN", "starting_structure": "a calculated one, made by putting other elements into a structure from the Materials Project or the Crystallography Open Database and relaxing it with the learned potential PET-OMat"}, "ground_state": {"method": "r²SCAN", "program": "dft", "energy_above_hull_meV_per_atom": 0, "magnetic_order": "none"}, "notes_on_the_results": {"notes": ["In this method it is a semimetal, whose few free carriers depend on how the Fermi level is smeared. Their plasma energy comes out about 0.7 eV, which is too rough to count as a value, and the plasmon gets none either.", "Up to 8 eV, the mean ε₂ of the transitions between bands has local peaks of 18 at 1.8 eV, 16 at 3.4 eV and 14 at 4.8 eV. It first reaches 1 at 0.88 eV.", "At 633 nm, depending on the polarisation, it reflects 47% across c and 41% along c, a contrast of 6 points.", "Between 0.5 and 5 eV, a small sphere of it in water absorbs with its most prominent peak at 3.82 eV, where its cross-section for each volume is 36 μm² per μm³ and ε is −1.3 + 7.4i for the polarisation that absorbs most. The sphere's plasmon needs ε₁ near −3.5 and a small ε₂.", "From 5.09 eV to 5.77 eV, ε₁ is negative for one polarisation and positive for another, and that is the widest of several such stretches. But to count as hyperbolic it has to be larger in size than ε₂ in both, and no such range is 0.05 eV wide. Within that stretch it comes nearest at 5.24 eV, where ε is −0.94 + 9.0i across c and 4.7 + 16i along c.", "The remaining notes are on the crystal's structure and ground state.", "The ground state's bands, in r²SCAN, touch or overlap only slightly, and that functional can close a real gap."]}, "run_times": {"this_property": ["r²SCAN single point with independent-particle optics (4 atoms, 1,014 k-points, 28 empty bands, k·p interpolation between the k-points): 9.3 min on 4 vCPUs (AMD EPYC)."]}}